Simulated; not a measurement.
{"subject": "A step of wet etching: the Ge–Si bond of Ge(SiH₃)(OH)₂–SiH₃, attacked in water by HO₂⁻, keeping its O–O bond, with 3 further water molecules", "context": "The cluster is a free molecule that stands for one site of SiGe, with no lattice to hold it. The etchant is met in the SC-1 clean. Clusters and etchants are crossed systematically, so this needn't be a workable etch, and one step's rate isn't a film's etch rate.", "cluster_smiles": "[OH][Ge:1]([OH])([SiH3])[SiH3:2]", "etchant_smiles": "[O-:3]O", "numbered_atoms": "1 is the centre, 2 leaves it, and 3 or an atom like it attacks. Protons on N, O, S and halogens are free to move, so the names are of the starting forms.", "total_charge": -1, "method": {"search": "A learned potential (OrbMol-v2), with a correction for the solvent that we fitted to DFT, searched at random for the complexes, intermediates and saddles, with protons passing directly or by way of the other molecules. It kept only paths on which the named etchant breaks the named bond, though a water may bind the centre too, and which leave the cluster's other bonds whole. So an attack by another of the molecules, on another bond or on a capping group may be faster. Most of that search ran on a quicker network that we taught to copy the potential, which then refined the lowest. All structures are closed shells, so no path by way of radicals, or of the solid's own electrons and holes, was searched.", "structures_and_vibrations": "B3LYP-D4 in PySCF, in a C-PCM continuum of water with SMD's radii (but at least 2 Å for metals), then converged the lowest candidates, followed each saddle downhill to both its ends by relaxations in short steps, and gave the vibrations, by differences of its forces. Its basis is def2-SVP on H to F, and def2-TZVP on heavier atoms without the main groups' f functions, with diffuse functions on N, chalcogens and halogens. Every structure, vibration and energy here is from DFT or beyond. ", "energies": "Final energies are single points by PySCF, in the def2-TZVPD basis with density fitting, in SMD's continuum of water at 25 °C, with SMD18's radii for Br and I and at least 2 Å for each metal. Elements past Kr have def2's scalar-relativistic core potentials, and there is no other relativity, no spin–orbit coupling and no counterpoise correction. The second continuum is C-PCM, with 1.2 times the van der Waals radii (1.32 Å for H, and at least 2.4 Å for metals) and no surface tensions. The values in a vacuum are on the same structures. There most ions with two or more negative charges don't bind their last electrons, which only the basis holds in. CCSD(T) is a composite estimate of its basis limit in a vacuum, with ωB97M-V's solvation energy added: Hartree–Fock in quadruple zeta, MP2's correlation extrapolated from triple and quadruple zeta (both by PySCF), and Psi4's DLPNO-CCSD(T) less its local MP2 in triple zeta, with its normal cut-offs, but for a tight one on pairs and looser ones on triples. The bases are jun-cc-pV(n+d)Z for H, B to F and Al to Cl, cc-pwCVnZ for the d block, and aug-cc-pwCVnZ less its highest diffuse shell for the heavier p block, with core potentials from Cu on. The d block's outer cores and the heavier p block's d shells are correlated, and other cores are frozen. On 14 small reactions of ours, the local approximation was 0.014 eV (0.6% of their mean size) from canonical CCSD(T) on average, and at most 0.04 eV (3%), and bound every complex a little too weakly.", "charges_and_bond_orders": "Charges, Wiberg's bond orders (both in intrinsic atomic orbitals) and frontier levels are ωB97M-V's in SMD. Atoms are numbered by their lines in that point's own structure, and angles are in degrees.", "free_energies": "A free energy adds to each method's energy the zero-point and thermal terms of a rigid rotor and harmonic oscillator, with Grimme's free-rotor entropy for soft modes, at 1 mol/L. Each state is the lowest arrangement that was found for it, with no symmetry number or entropy of conformers, so values are for one bond. Changes of conformer and of hydrogen bonds, the moves of protons away from an intermediate's centre or within the reactants' and products' complexes, and a metal's uptake of water are all taken to be fast.", "barriers_and_rates": "The barrier is the largest rise in free energy along the path, from the separate reactants, their complex, or any intermediate that is reached before that rise's top. B3LYP-D4, with estimated thermal terms, judges which minima off the path are so reached. But where such a minimum seemed deep enough to raise the barrier, and its way in lay within about 30 kJ/mol of that top, ωB97M-V at 25 °C settles it for all methods. Every method's barrier is along the path that is lowest by ωB97M-V, which needn't be its own lowest. Rates are Eyring's, with no tunnelling or recrossing. The continuum is that of pure water at 25 °C at every temperature, which is a rough stand-in for a hot or concentrated bath, and its own entropy is counted in the energy. Bringing molecules together costs a gas's entropy here, so a barrier from the separate reactants probably grows too fast with temperature, by roughly 15 kJ/mol in 100 K, and these rates give no reliable activation energy."}, "known_errors": "These calculations missed their check against measurements, in every method. On 31 measured rates of molecules in water, ωB97M-V's barriers are 13 kJ/mol (17%) off on average, which is over a hundredfold in rate. It orders 49 of 53 clearly different pairs of molecules' rates rightly, but its differences are about as far off as the measured ones are large. Against 19 etch rates of Si, Ge and their compounds, each taken as one site's barrier, it's 27 kJ/mol (30%) off, and orders only 16 of 21 clear pairs rightly, so it doesn't predict selectivities. Its 22 activation energies are 30 kJ/mol (51%) too low on average. No molecule tested an oxidation, fluoride's attack on Si, or any bond of Si or Ge but Si–O, and nothing tested HfO₂, ZrO₂, a low-k film or any III–V compound but AlN. For bonds of Ge, ωB97M-V rightly makes SiGe slower than Si in TMAH, but with a barrier 40 kJ/mol (46%) too high. That of Ge in H₂O₂ is 57 (83%) too high, which wrongly makes it slower than Si there, though it really etches far faster. In our own tests, three new searches in place of the one, with an earlier and less thorough way of following them up, moved 102 barriers by 4 kJ/mol (6%) on average, 13 of them by over 10, and by at most 26. Converging and vibrating the structures again in a triple-zeta basis on every atom moved 21 smaller cases' barriers by 1.2 kJ/mol (1.4%) on average, and by at most 4. The forces leave out the grid's response. Adding it, on a finer grid, moved 34 structures' free energies by 0.3 kJ/mol on average (0.4% of a typical barrier), and by at most 3.", "separate_reactants": {"about": "The zero of every level is the cluster alone at 1 mol/L, and the etchant together with its waters at 1 mol/L, each in the continuum. The etchant's waters are arranged as in a further search, for forms with fewer hydrogen bonds, whose softer vibrations lower the free energy. ", "cluster": {"centre": "Ge2", "centre's_charge": 0.85, "centre's_neighbours": [{"atoms": "Ge2–Si5", "group": "SiH₃, which leaves", "length_ang": 2.409, "bond_order": 0.93, "charge": 0.41}, {"atoms": "Ge2–O1", "group": "OH", "length_ang": 1.83, "bond_order": 0.74, "charge": -0.89, "hydrogen_bonds_accepted": 0, "angle_from_the_leaving_atom": 109}, {"atoms": "Ge2–O3", "group": "OH", "length_ang": 1.83, "bond_order": 0.74, "charge": -0.89, "hydrogen_bonds_accepted": 0, "angle_from_the_leaving_atom": 110}, {"atoms": "Ge2–Si4", "group": "SiH₃", "length_ang": 2.398, "bond_order": 0.96, "charge": 0.44, "angle_from_the_leaving_atom": 123}], "highest_filled_eV": -9.511, "lowest_empty_eV": 0.824}, "etchant_with_its_waters": {"molecules": "HO₂⁻ + 3 H₂O", "highest_filled_eV": -8.871, "imaginary_modes_counted_as_real_per_cm": ["54i"]}}, "mechanism": "associative: the centre takes a new group, and the bond breaks afterwards", "lowest_path_found": [{"point": "the reactants' complex", "molecules": "GeSi₂H₇O₂⁻ + H₂O₂ + 3 H₂O", "free_energy_at_25_C_kJ_per_mol": {"ωB97M-V": 22.7, "PBE0-D3(BJ)": 14.6, "r²SCAN-D4": 9.7, "LC-ωPBE-D3(BJ)": 24.0, "ωB97M-V in C-PCM": 14.4}, "energy_without_thermal_terms_by_ωB97M-V_kJ_per_mol": -54.1, "centre": "Ge2", "centre's_charge": 0.86, "centre's_neighbours": [{"atoms": "Ge2–Si5", "group": "SiH₃, which leaves", "length_ang": 2.415, "bond_order": 0.92, "charge": 0.36}, {"atoms": "Ge2–O1", "group": "O", "length_ang": 1.774, "bond_order": 0.89, "charge": -0.95, "hydrogen_bonds_accepted": 3, "angle_from_the_leaving_atom": 111}, {"atoms": "Ge2–O3", "group": "OH", "length_ang": 1.844, "bond_order": 0.7, "charge": -0.92, "hydrogen_bonds_accepted": 0, "angle_from_the_leaving_atom": 106}, {"atoms": "Ge2–Si4", "group": "SiH₃", "length_ang": 2.409, "bond_order": 0.93, "charge": 0.38, "angle_from_the_leaving_atom": 117}]}, {"point": "held point 1", "what": "No lower saddle was found for this part, in which Ge2–O6 forms. In its place this is the structure relaxed with Ge2–O6 held apart, from which DFT falls to the bonded side when it's let go.", "force_left_on_that_bond_eV_per_ang": 0.06, "free_energy_at_25_C_kJ_per_mol": {"ωB97M-V": 39.1, "PBE0-D3(BJ)": 37.7, "r²SCAN-D4": 33.2, "LC-ωPBE-D3(BJ)": 42.7, "ωB97M-V in C-PCM": 38.2}, "energy_without_thermal_terms_by_ωB97M-V_kJ_per_mol": -33.6, "centre": "Ge2", "centre's_charge": 0.85, "centre's_neighbours": [{"atoms": "Ge2–Si5", "group": "SiH₃, which leaves", "length_ang": 2.407, "bond_order": 0.95, "charge": 0.42}, {"atoms": "Ge2–O1", "group": "OH", "length_ang": 1.825, "bond_order": 0.74, "charge": -0.87, "hydrogen_bonds_accepted": 1, "angle_from_the_leaving_atom": 111}, {"atoms": "Ge2–O3", "group": "OH", "length_ang": 1.832, "bond_order": 0.74, "charge": -0.89, "hydrogen_bonds_accepted": 0, "angle_from_the_leaving_atom": 103}, {"atoms": "Ge2–Si4", "group": "SiH₃", "length_ang": 2.412, "bond_order": 0.93, "charge": 0.4, "angle_from_the_leaving_atom": 121}, {"atoms": "Ge2–O6", "group": "O(O)", "length_ang": 3.458, "bond_order": 0, "charge": -0.59, "hydrogen_bonds_accepted": 2, "angle_from_the_leaving_atom": 78}], "other_imaginary_modes_counted_as_real_per_cm": ["20i"]}, {"point": "intermediate 1", "what": "an adduct", "molecules": "GeSi₂H₉O₄⁻ + 3 H₂O", "free_energy_at_25_C_kJ_per_mol": {"ωB97M-V": 23.8, "PBE0-D3(BJ)": 30.3, "r²SCAN-D4": 18.8, "LC-ωPBE-D3(BJ)": 35.9, "ωB97M-V in C-PCM": 17.3}, "energy_without_thermal_terms_by_ωB97M-V_kJ_per_mol": -58.2, "centre": "Ge2", "centre's_charge": 0.86, "centre's_neighbours": [{"atoms": "Ge2–Si5", "group": "SiH₃, which leaves", "length_ang": 2.405, "bond_order": 0.92, "charge": 0.4}, {"atoms": "Ge2–O1", "group": "OH", "length_ang": 1.959, "bond_order": 0.54, "charge": -0.97, "hydrogen_bonds_accepted": 0, "angle_from_the_leaving_atom": 91}, {"atoms": "Ge2–O3", "group": "OH", "length_ang": 1.882, "bond_order": 0.63, "charge": -0.8, "hydrogen_bonds_accepted": 2, "angle_from_the_leaving_atom": 115}, {"atoms": "Ge2–Si4", "group": "SiH₃", "length_ang": 2.408, "bond_order": 0.91, "charge": 0.38, "angle_from_the_leaving_atom": 131}, {"atoms": "Ge2–O7", "group": "O(O)", "length_ang": 2.051, "bond_order": 0.42, "charge": -0.55, "hydrogen_bonds_accepted": 1, "angle_from_the_leaving_atom": 90}]}, {"point": "saddle 1", "what": "Between the two ends of its descents, Ge2–Si5 breaks and H19 moves from O7 to Si5.", "unstable_mode_per_cm": "899i", "that_mode_mostly_changes": ["O7–H19", "Si5–H19"], "free_energy_at_25_C_kJ_per_mol": {"ωB97M-V": 101.9, "PBE0-D3(BJ)": 103.7, "r²SCAN-D4": 87.8, "LC-ωPBE-D3(BJ)": 116.8, "ωB97M-V in C-PCM": 96.9}, "energy_without_thermal_terms_by_ωB97M-V_kJ_per_mol": 46.1, "centre": "Ge2", "centre's_charge": 1.27, "centre's_neighbours": [{"atoms": "Ge2–Si5", "group": "SiH₃, which leaves", "length_ang": 3.693, "bond_order": 0.05, "charge": -0.01}, {"atoms": "Ge2–O1", "group": "OH", "length_ang": 1.821, "bond_order": 0.71, "charge": -0.84, "hydrogen_bonds_accepted": 1, "angle_from_the_leaving_atom": 166}, {"atoms": "Ge2–O3", "group": "OH", "length_ang": 1.795, "bond_order": 0.78, "charge": -0.88, "hydrogen_bonds_accepted": 0, "angle_from_the_leaving_atom": 71}, {"atoms": "Ge2–Si4", "group": "SiH₃", "length_ang": 2.398, "bond_order": 0.91, "charge": 0.45, "angle_from_the_leaving_atom": 78}, {"atoms": "Ge2–O6", "group": "O(O)", "length_ang": 1.839, "bond_order": 0.7, "charge": -0.53, "hydrogen_bonds_accepted": 1, "angle_from_the_leaving_atom": 76}], "other_changing_bonds": [{"atoms": "Si5–H19", "length_ang": 1.853, "bond_order": 0.53}, {"atoms": "O7–H19", "length_ang": 1.222, "bond_order": 0.41}]}, {"point": "the products' complex", "molecules": "GeSiH₅O₄⁻ + SiH₄ + 3 H₂O", "free_energy_at_25_C_kJ_per_mol": {"ωB97M-V": -1.6, "PBE0-D3(BJ)": 12.5, "r²SCAN-D4": -5.6, "LC-ωPBE-D3(BJ)": 9.3, "ωB97M-V in C-PCM": -10.8}, "energy_without_thermal_terms_by_ωB97M-V_kJ_per_mol": -63.1, "centre": "Ge2", "centre's_charge": 1.29, "centre's_neighbours": [{"atoms": "Ge2–Si5", "group": "SiH₄, which leaves", "length_ang": 4.062, "bond_order": 0, "charge": 0.57}, {"atoms": "Ge2–O1", "group": "OH", "length_ang": 1.799, "bond_order": 0.77, "charge": -0.91, "hydrogen_bonds_accepted": 0}, {"atoms": "Ge2–O3", "group": "OH", "length_ang": 1.801, "bond_order": 0.78, "charge": -0.9, "hydrogen_bonds_accepted": 0}, {"atoms": "Ge2–Si4", "group": "SiH₃", "length_ang": 2.394, "bond_order": 0.92, "charge": 0.42}, {"atoms": "Ge2–O6", "group": "O(O)", "length_ang": 1.823, "bond_order": 0.73, "charge": -0.55, "hydrogen_bonds_accepted": 0}]}], "barrier": {"at_25_C_kJ_per_mol": {"ωB97M-V": 101.9, "PBE0-D3(BJ)": 103.7, "r²SCAN-D4": 87.8, "LC-ωPBE-D3(BJ)": 116.8, "ωB97M-V in C-PCM": 96.9}, "range_over_the_methods_kJ_per_mol": 29.0, "that_range_as_percent_of_ωB97M-V's_barrier": 28, "by_ωB97M-V_it_runs": "from the separate reactants to saddle 1", "its_parts_by_ωB97M-V_kJ_per_mol": {"energy_in_a_vacuum": -21.2, "the_continuum": 67.3, "zero_point_energy": -3.1, "thermal_enthalpy": -2.4, "minus_T_times_entropy": 61.3}, "the_same_rise_by_the_structures'_B3LYP-D4_kJ_per_mol": 114.3}, "rates": [{"celsius": 25, "barrier_by_ωB97M-V_kJ_per_mol": 101.9, "log10_of_the_rate_per_second_with_1_mol_per_L_of_etchant": {"ωB97M-V": -5.1, "PBE0-D3(BJ)": -5.4, "r²SCAN-D4": -2.6, "LC-ωPBE-D3(BJ)": -7.7, "ωB97M-V in C-PCM": -4.2}, "log10_of_the_dilute_rate_constant_from_the_separate_reactants_by_ωB97M-V_L_per_mol_s": -5.1}, {"celsius": 80, "barrier_by_ωB97M-V_kJ_per_mol": 113.0, "log10_of_the_rate_per_second_with_1_mol_per_L_of_etchant": {"ωB97M-V": -3.8, "PBE0-D3(BJ)": -4.1, "r²SCAN-D4": -1.8, "LC-ωPBE-D3(BJ)": -6.0, "ωB97M-V in C-PCM": -3.1}}], "another_path": {"mechanism": "associative: the centre takes a new group, and the bond breaks afterwards", "points": ["the reactants' complex", "held point 1", "intermediate 1", {"point": "saddle 2", "what": "Between the two ends of its descents, Ge2–Si5 breaks.", "unstable_mode_per_cm": "92i", "that_mode_mostly_changes": ["Ge2–Si5"], "free_energy_at_25_C_kJ_per_mol": {"ωB97M-V": 103.0, "PBE0-D3(BJ)": 96.4, "r²SCAN-D4": 88.8, "LC-ωPBE-D3(BJ)": 119.0, "ωB97M-V in C-PCM": 90.6}, "energy_without_thermal_terms_by_ωB97M-V_kJ_per_mol": 27.1, "centre": "Ge2", "centre's_charge": 1.15, "centre's_neighbours": [{"atoms": "Ge2–Si5", "group": "SiH₃, which leaves", "length_ang": 3.098, "bond_order": 0.34, "charge": -0.11}, {"atoms": "Ge2–O1", "group": "OH", "length_ang": 1.834, "bond_order": 0.7, "charge": -0.83, "hydrogen_bonds_accepted": 1, "angle_from_the_leaving_atom": 79}, {"atoms": "Ge2–O3", "group": "OH", "length_ang": 1.826, "bond_order": 0.71, "charge": -0.92, "hydrogen_bonds_accepted": 0, "angle_from_the_leaving_atom": 174}, {"atoms": "Ge2–Si4", "group": "SiH₃", "length_ang": 2.391, "bond_order": 0.91, "charge": 0.43, "angle_from_the_leaving_atom": 82}, {"atoms": "Ge2–O6", "group": "O(O)", "length_ang": 1.889, "bond_order": 0.62, "charge": -0.49, "hydrogen_bonds_accepted": 1, "angle_from_the_leaving_atom": 88}]}, {"point": "intermediate 2", "what": "an intermediate with the bond broken and a new group on the centre", "molecules": "GeSiH₆O₄ + SiH₃⁻ + 3 H₂O", "free_energy_at_25_C_kJ_per_mol": {"ωB97M-V": 90.4, "PBE0-D3(BJ)": 91.2, "r²SCAN-D4": 83.5, "LC-ωPBE-D3(BJ)": 108.8, "ωB97M-V in C-PCM": 80.3}, "energy_without_thermal_terms_by_ωB97M-V_kJ_per_mol": 17.8, "centre": "Ge2", "centre's_charge": 1.32, "centre's_neighbours": [{"atoms": "Ge2–Si5", "group": "SiH₃, which leaves", "length_ang": 4.586, "bond_order": 0, "charge": -0.23}, {"atoms": "Ge2–O1", "group": "OH", "length_ang": 1.791, "bond_order": 0.79, "charge": -0.89, "hydrogen_bonds_accepted": 0, "angle_from_the_leaving_atom": 129}, {"atoms": "Ge2–O3", "group": "OH", "length_ang": 1.781, "bond_order": 0.81, "charge": -0.89, "hydrogen_bonds_accepted": 0, "angle_from_the_leaving_atom": 127}, {"atoms": "Ge2–Si4", "group": "SiH₃", "length_ang": 2.398, "bond_order": 0.9, "charge": 0.39, "angle_from_the_leaving_atom": 58}, {"atoms": "Ge2–O6", "group": "O(O)", "length_ang": 1.865, "bond_order": 0.61, "charge": -0.52, "hydrogen_bonds_accepted": 1, "angle_from_the_leaving_atom": 55}]}, {"point": "saddle 3", "what": "Between the two ends of its descents, H19 moves from O7 to Si5.", "unstable_mode_per_cm": "995i", "that_mode_mostly_changes": ["O7–H19", "Si5–H19"], "free_energy_at_25_C_kJ_per_mol": {"ωB97M-V": 92.9, "PBE0-D3(BJ)": 92.7, "r²SCAN-D4": 77.5, "LC-ωPBE-D3(BJ)": 108.3, "ωB97M-V in C-PCM": 80.9}, "energy_without_thermal_terms_by_ωB97M-V_kJ_per_mol": 33.5, "centre": "Ge2", "centre's_charge": 1.31, "centre's_neighbours": [{"atoms": "Ge2–Si5", "group": "SiH₃, which leaves", "length_ang": 4.524, "bond_order": 0, "charge": -0.03}, {"atoms": "Ge2–O1", "group": "OH", "length_ang": 1.818, "bond_order": 0.72, "charge": -0.85, "hydrogen_bonds_accepted": 1, "angle_from_the_leaving_atom": 121}, {"atoms": "Ge2–O3", "group": "OH", "length_ang": 1.782, "bond_order": 0.82, "charge": -0.89, "hydrogen_bonds_accepted": 0, "angle_from_the_leaving_atom": 132}, {"atoms": "Ge2–Si4", "group": "SiH₃", "length_ang": 2.394, "bond_order": 0.92, "charge": 0.42, "angle_from_the_leaving_atom": 62}, {"atoms": "Ge2–O6", "group": "O(O)", "length_ang": 1.829, "bond_order": 0.67, "charge": -0.56, "hydrogen_bonds_accepted": 0, "angle_from_the_leaving_atom": 52}], "other_changing_bonds": [{"atoms": "Si5–H19", "length_ang": 1.858, "bond_order": 0.53}, {"atoms": "O7–H19", "length_ang": 1.218, "bond_order": 0.41}]}, "the products' complex"], "barrier_at_25_C_kJ_per_mol": {"ωB97M-V": 103.0, "PBE0-D3(BJ)": 96.4, "r²SCAN-D4": 88.8, "LC-ωPBE-D3(BJ)": 119.0, "ωB97M-V in C-PCM": 90.6}}, "net_reaction": {"about": "That bond's reaction with the neutral reagent, between separate molecules in the continuum with no explicit water, each at 1 mol/L but for water, which is pure. Against eight measured equilibria, ωB97M-V's net reactions are 28 kJ/mol (109%) too favourable for the four in which HF replaces a borate's OH, and 6 (47%) off on average for the rest.", "smiles": "OO + [OH][Ge]([OH])([SiH3])[SiH3] >> O[O][Ge]([OH])([OH])[SiH3] + [SiH4]", "free_energy_at_25_C_kJ_per_mol": {"ωB97M-V": -30.6, "PBE0-D3(BJ)": -13.9, "r²SCAN-D4": -30.9, "LC-ωPBE-D3(BJ)": -19.4, "CCSD(T)": -27.8, "ωB97M-V in C-PCM": -33.3}, "energy_without_thermal_terms_by_ωB97M-V_kJ_per_mol": -24.6}, "other_saddles_or_held_points": {"about": "These are the structures' own B3LYP-D4 energies, with no thermal terms, above the reactants' complex. None is on the paths above.", "list": [{"between": ["the reactants' complex", "an adduct"], "is_a_saddle": true, "energy_kJ_per_mol": 39.8, "changing_bonds_ang": ["Ge–O 2.64", "O–H 1.25", "O–H 1.18"]}, {"between": ["the reactants' complex", "intermediate 2"], "is_a_saddle": true, "energy_kJ_per_mol": 107.1, "changing_bonds_ang": ["Ge–Si 3.20"]}]}, "starts_in_the_search": 8256, "series": ["Ge–SiH₃, with OH or SiH₃ on the centre, in which what changes is the number of SiH₃ groups on the centre", "Ge(SiH₃)–SiH₃, with H or OH on the centre, in which what changes is the number of OH groups on the centre", "Ge(SiH₃)–SiH₃, with OH or F on the centre, in which what changes is the number of F groups on the centre", "M(OH)₂ with two M′H₃ groups, one of which leaves, in which what changes is the elements M and M′", "Ge(SiH₃)(OH)₂–SiH₃ with each etchant"], "structures_ang": {"the separate cluster": ["O -0.869 -1.745 0.795", "Ge -0.064 -0.153 0.389", "O 0.074 0.758 1.970", "Si 2.197 -0.765 -0.128", "Si -1.464 1.079 -1.136", "H -1.830 -1.659 0.901", "H -0.764 1.171 2.234", "H 2.761 -1.532 1.010", "H 2.994 0.466 -0.354", "H 2.204 -1.599 -1.355", "H -0.835 2.392 -1.423", "H -1.609 0.303 -2.392", "H -2.795 1.282 -0.510"], "the reactants' complex": ["O -0.909 0.055 0.381", "Ge 0.722 -0.549 0.730", "O 0.952 -2.050 -0.317", "Si 0.894 -1.387 2.982", "Si 2.392 1.040 0.011", "O -1.958 -1.079 -1.674", "O -0.781 -1.387 -2.456", "O -0.886 2.298 -0.933", "O -0.160 1.102 -3.251", "O -2.607 -0.142 2.378", "H -1.558 -0.652 -0.825", "H 0.461 -1.907 -1.156", "H 2.235 -1.989 3.211", "H -0.143 -2.425 3.220", "H 0.703 -0.280 3.955", "H 3.752 0.526 0.330", "H 2.215 2.349 0.693", "H 2.301 1.247 -1.459", "H -0.515 -0.491 -2.814", "H -1.793 2.638 -0.960", "H -0.932 1.447 -0.376", "H -0.423 1.604 -2.432", "H 0.803 1.202 -3.302", "H -2.809 -1.086 2.458", "H -1.958 -0.084 1.609"], "held point 1": ["O 0.062 -1.523 -1.073", "Ge 0.543 0.134 -1.667", "O 1.170 -0.217 -3.352", "Si 2.362 0.989 -0.335", "Si -1.405 1.483 -2.094", "O -0.716 0.638 1.514", "O -1.634 1.557 2.192", "O -2.134 -1.216 0.485", "O 0.549 -0.918 3.149", "O 1.473 -2.601 1.090", "H -0.806 -1.486 -0.588", "H 2.051 -0.624 -3.342", "H 2.391 0.364 1.007", "H 3.642 0.711 -1.039", "H 2.197 2.458 -0.201", "H -1.079 2.447 -3.175", "H -1.799 2.228 -0.873", "H -2.525 0.611 -2.530", "H -1.894 2.159 1.474", "H -2.916 -0.828 0.067", "H -1.620 -0.432 0.920", "H -0.112 -1.401 3.667", "H 0.014 -0.270 2.572", "H 1.019 -2.229 0.301", "H 1.166 -2.032 1.833"], "intermediate 1": ["O 1.006 -1.590 2.163", "Ge -0.136 -0.419 1.085", "O 1.323 -0.029 -0.039", "Si -1.528 -2.213 0.283", "Si -0.433 1.085 2.938", "O -1.024 2.221 0.178", "O -1.257 0.813 -0.112", "O 1.359 2.387 -1.199", "O 1.145 -1.229 -2.487", "O -1.096 0.487 -2.805", "H 1.341 -2.340 1.647", "H 2.131 -0.340 0.399", "H -0.666 -3.379 -0.052", "H -2.344 -1.874 -0.910", "H -2.452 -2.633 1.372", "H 0.574 2.179 2.911", "H -1.793 1.680 2.974", "H -0.237 0.343 4.214", "H 1.147 2.240 -2.134", "H -0.202 2.414 -0.339", "H -1.190 0.636 -1.828", "H 1.270 -0.818 -1.595", "H 1.452 1.475 -0.816", "H 1.935 -0.981 -2.990", "H -0.325 -0.115 -2.858"], "saddle 1": ["O -0.627 0.728 -2.532", "Ge -0.173 -0.397 -1.174", "O 1.545 0.073 -0.955", "Si -0.535 -2.729 -1.602", "Si 1.125 -1.961 1.909", "O -1.162 0.383 0.167", "O -1.515 -0.532 1.244", "O 0.004 3.346 -1.879", "O -1.456 1.304 3.265", "O 0.895 2.407 0.598", "H -1.542 0.607 -2.833", "H 1.586 0.892 -0.412", "H 0.795 -3.357 -1.752", "H -1.291 -3.309 -0.474", "H -1.306 -2.821 -2.865", "H 2.263 -1.059 2.323", "H 1.798 -2.851 0.891", "H 1.034 -2.896 3.095", "H -0.474 -1.114 1.509", "H 0.715 3.640 -2.469", "H -0.232 2.442 -2.196", "H -1.486 0.625 2.542", "H -0.707 1.872 3.030", "H 0.122 1.848 0.805", "H 0.625 2.858 -0.236"], "the products' complex": ["O 0.567 -1.149 -2.017", "Ge 1.053 0.350 -1.149", "O 2.831 0.235 -0.889", "Si 0.511 2.365 -2.323", "Si -2.810 1.024 -0.092", "O 0.228 0.364 0.477", "O 0.398 -0.903 1.204", "O -0.549 -0.316 3.592", "O -0.929 -2.612 -0.221", "O 2.979 -1.306 1.414", "H -0.032 -1.718 -1.470", "H 3.034 -0.354 -0.120", "H 0.566 3.493 -1.365", "H -0.847 2.224 -2.894", "H 1.515 2.547 -3.399", "H -2.737 0.312 1.204", "H -4.229 1.388 -0.353", "H -2.011 2.271 -0.051", "H 1.973 -1.195 1.394", "H 0.219 -0.052 4.119", "H -0.174 -0.532 2.683", "H -0.479 -1.963 0.419", "H -1.868 -2.375 -0.214", "H 3.133 -2.247 1.242", "H -2.342 0.152 -1.193"], "saddle 2": ["O -1.229 -0.533 -0.861", "Ge 0.075 -0.980 0.348", "O -1.066 -1.138 1.765", "Si 1.189 -3.096 0.332", "Si 1.789 -0.518 -2.190", "O 0.929 0.512 1.132", "O 2.294 0.734 0.720", "O -2.916 0.935 2.190", "O -0.075 3.013 0.558", "O -2.448 1.898 -0.326", "H -0.857 -0.472 -1.757", "H -1.688 -0.386 1.895", "H 1.039 -3.655 -1.032", "H 0.624 -4.036 1.335", "H 2.617 -2.830 0.623", "H 2.651 -1.676 -2.620", "H 0.596 -0.689 -3.107", "H 2.485 0.644 -2.860", "H 2.274 0.389 -0.229", "H -2.555 1.576 2.821", "H -2.822 1.369 1.304", "H 0.521 3.370 -0.117", "H 0.288 2.119 0.769", "H -2.069 1.028 -0.594", "H -1.646 2.425 -0.099"], "intermediate 2": ["O 0.216 -3.161 -0.631", "Ge -0.029 -1.406 -0.885", "O 0.228 -1.267 -2.642", "Si -2.045 -0.481 0.026", "Si -0.002 1.999 2.187", "O 1.502 -0.569 -0.226", "O 1.527 -0.645 1.226", "O 1.366 2.072 -1.161", "O 0.685 -3.170 2.126", "O -0.244 1.349 -3.255", "H 0.301 -3.354 0.333", "H 0.041 -0.345 -2.960", "H -3.154 -1.093 -0.746", "H -2.024 0.984 -0.166", "H -2.140 -0.856 1.453", "H 0.623 2.883 3.259", "H -0.129 3.070 1.102", "H -1.441 2.042 2.679", "H 1.008 0.210 1.544", "H 1.508 1.168 -0.796", "H 0.853 2.521 -0.465", "H 0.992 -2.249 1.970", "H -0.131 -3.076 2.641", "H 0.334 1.706 -2.534", "H 0.153 1.668 -4.080"], "saddle 3": ["O -0.479 -2.088 -0.756", "Ge -1.220 -0.594 -0.030", "O -2.457 -0.109 -1.219", "Si -2.013 -0.868 2.212", "Si 0.872 1.722 3.245", "O 0.039 0.720 -0.219", "O 1.206 0.283 0.547", "O -1.196 0.302 -3.614", "O 0.976 -1.242 -2.987", "O 2.908 0.157 -1.536", "H 0.081 -2.572 -0.129", "H -0.354 -0.197 -3.445", "H -2.281 0.476 2.768", "H -0.963 -1.574 2.979", "H -3.254 -1.676 2.150", "H 0.441 0.886 4.430", "H 2.093 2.412 3.819", "H -0.140 2.845 3.314", "H 1.094 0.860 1.614", "H -0.928 1.230 -3.692", "H -2.047 0.067 -2.108", "H 1.692 -0.713 -2.562", "H 0.507 -1.648 -2.224", "H 2.352 0.256 -0.716", "H 3.069 1.063 -1.841"]}, "run_times": ["search by a learned potential (OrbMol-v2) plus a model of solvation (25 atoms): 834 s on 32 vCPUs (AMD EPYC).", "convergence of saddles, with the descents to their ends, by B3LYP-D4 in C-PCM water, in PySCF, 7 runs (25 atoms): 131 to 757 s each on 8 vCPUs (AMD EPYC, Intel Xeon).", "relaxation of the lowest candidates by B3LYP-D4 in C-PCM water, in PySCF, 5 runs (25 atoms): 43 to 584 s each on 8 vCPUs (AMD EPYC).", "vibrations by B3LYP-D4 in C-PCM water, in PySCF, 9 runs (13 to 25 atoms): 110 to 1,124 s each on 16 vCPUs (AMD EPYC, Intel Xeon).", "def2-TZVPD single points in PySCF, in four functionals in SMD water, and in ωB97M-V also in C-PCM and a vacuum, 14 runs (4 to 25 atoms): 22 to 986 s each on 4 vCPUs (AMD EPYC, Intel Xeon).", "search by a learned potential (OrbMol-v2) plus a model of solvation, 3 runs (12 to 13 atoms): 35 to 329 s each on 16 vCPUs (AMD EPYC).", "relaxation of the lowest candidates by B3LYP-D4 in C-PCM water, in PySCF, 5 runs (4 to 13 atoms): 15 to 153 s each on 4 vCPUs (AMD EPYC).", "vibrations by B3LYP-D4 in C-PCM water, in PySCF, 4 runs (4 to 12 atoms): 13 to 216 s each on 4 vCPUs (AMD EPYC).", "search by a learned potential (OrbMol-v2) plus a model of solvation, 2 runs (4 to 5 atoms): 16 to 60 s each on 4 vCPUs (AMD EPYC)."]}